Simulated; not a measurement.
{"formula": "Mg2(SeO3)F2", "space_group": "Pnma", "property": "point defect", "of": {"defect": "interstitial H"}, "method": {"name": "r²SCAN supercell at one k-point, searched from several starting structures in PBEsol, corrected for its size, and set against HSE06's band edges", "program": "VASP 6.6.1, with our DFT code for the band edges and the permittivity, and pydefect 0.10.1 for the correction"}, "notes": ["Charges from +1 to −1 were calculated, in a supercell of 128 atoms whose images lie 12.4 Å apart. There, at one mean-value k-point, away from Γ, VASP relaxed eleven defect structures with PBEsol, and then, with r²SCAN, the best at each charge that the defect held. A relaxation stops, often at its first step in the second functional, once it is predicted to gain under 4 meV more in the first or 8 meV in the second, and that gain is counted. One that runs out of steps may have up to 50 meV left. The size correction (after Kumagai and Oba) uses a static permittivity of 5.6 to 7.3 by axis.", "Only its likeliest places were calculated, so a lower one may have been missed. Only the nearest neighbours are listed, so longer bonds may be left out. HSE06 often makes so wide a gap too narrow, by a few tenths of an eV or, in the widest, by over 2 eV, so levels may lie further from one edge or both than is given, and one just inside the true gap may be missed. The edges' error also passes into the formation energies of charged states, and of those with a shallow or localised carrier.", "The remaining notes are on the crystal's structure and ground state.", "The gap in r²SCAN is typically 20 to 30% too narrow, by our tests."], "caution": "Some of these results are doubtful; see the notes after them.", "values": {"host_band_gap_eV": 6.81, "stable_charges": [1, 0, -1], "transition_levels": [{"charges": "+1/0", "above_valence_band_eV": 3.16, "below_conduction_band_eV": 3.65}, {"charges": "0/-1", "above_valence_band_eV": 3.99, "below_conduction_band_eV": 2.82}], "formation_energy_with_fermi_level_at_valence_band_top_eV": {"+1": -1.46, "0": 1.7, "-1": 5.69}, "formation_energy_with_fermi_level_in_mid_gap_eV": 1.7, "growth_for_these_energies": {"favours_the_defect": "most", "chemical_potentials_from_elements_at_0_K_eV": {"H": -0.86}, "in_equilibrium_with": ["elemental Se", "solid Mg₃(OH)₂F₄ (structure by analogy)", "solid Mg(OH)F from the Materials Project", "solid MgSeO₃·6H₂O from the Materials Project"]}, "unpaired_electrons": {"+1": 0, "0": 1, "-1": 0}, "capture_of_a_carrier": {"charge_before": 1, "captures": "electron", "zero_phonon_line_eV": 3.65, "relaxation_energy_eV": 2.15, "mean_phonon_energy_meV": 63, "huang_rhys_factor": 34.0, "classical_barrier_to_nonradiative_capture_eV": 0.26, "emission_peak_if_radiative_eV": 1.49, "emission_width_at_300_K_eV": 0.95}}, "structure": {"cell": {"a": 7.156, "b": 10.107, "c": 5.193}, "sites": [["Mg", "8d", 0.0938, 0.0629, 0.2469], ["Se", "4c", 0.3193, 0.25, 0.8477], ["O", "4c", 0.163, 0.25, 0.1027], ["O", "8d", 0.0407, 0.621, 0.4273], ["F", "8d", 0.159, 0.5417, 0.9251]], "relaxed_in": "r²SCAN", "starting_structure": "a guess, made by putting other elements into another crystal's structure, and relaxing or resizing it with learned potentials"}, "ground_state": {"method": "r²SCAN", "program": "our DFT code", "energy_above_hull_meV_per_atom": 0, "magnetic_order": "none"}, "notes_on_the_results": {"notes": ["Aligned by the mean electrostatic potential, HSE06's valence-band top lies 0.65 eV below r²SCAN's, and its conduction-band bottom 0.42 eV above r²SCAN's, whose gap is 5.74 eV with the supercell's settings. Unless it is said below, a deep level stays put while those edges move, so its depth changes by that edge's shift.", "At a charge of +1, it has 1 O at 0.97 Å. At a charge of 0, with one unpaired electron and 56% of the atoms' spin on one Se, it has 1 O at 0.97 Å. At a charge of −1, it has 1 O at 0.99 Å, and one Se atom has moved 0.8 Å away from it.", "From H₂ gas at 1000 K and 1 bar, whatever else that would form, H⁺ costs −1.62 eV with the Fermi level at the valence-band top.", "At a charge of +1 the defect can capture an electron from the conduction-band bottom, which frees 3.65 eV. The atoms then move, by 3.4 amu^½ Å in mass-weighted distance, and give 2.15 eV to phonons, so the emission peaks at 1.49 eV. Of that relaxation, 0.36 eV is the correction for the cell's size, mostly for the ions' polarisation beyond it. The motion and its forces are only those within the cell. By the forces that set off that motion, the phonons' mean energy is 63 meV, and so the Huang–Rhys factor is 34. That makes the band 0.87 eV wide at half its height in the cold, and 0.95 eV at 300 K. The two states' parabolas cross 0.26 eV up, which is the classical barrier to capture without light. Any error in HSE06's gap passes into these energies. Stiff modes rule the phonons' mean energy, so the Huang–Rhys factor is a lower bound. The electron is taken from its band's edge, though by this method it first traps itself in this crystal, by 1.47 eV, which would lower the zero-phonon line by as much. In our tests in GaN, this method's emission peaks were 0.15 to 0.9 eV too low.", "In r²SCAN the lowest state at a charge of −1 came from the proton's own structure, and lies 1.34 eV below the best from the other starting structures. From +1 to that state the H stays bonded to O, and one Se–O bond lengthens from 1.98 to 2.97 Å.", "H is bonded at −1 as it is at +1, so it isn't a hydride there, and the two electrons are on the host.", "F₂, H₂ and O₂ are taken as no richer than at 1000 K and 1 bar, and all else is at 0 K. Steam and hydrogen's other gaseous compounds are counted only as solids at 0 K, so in a crystal that hydrogen reduces easily the true formation energy is higher. With the Fermi level less than 1.46 eV above the valence-band top, or less than 1.12 eV below the conduction-band bottom, its energy is below zero, so it would form until it had pushed the Fermi level back."], "on_the_method": {"known_error": "This sort of defect wasn't checked systematically, but donors' levels deeper than 0.1 eV were 0.4 eV from measured ones on average, and anion vacancies' 0.6 eV; formation energies were 0.5 eV off for Schottky and Frenkel pairs, nearly all in halides, and a like calculation of neutral oxygen vacancies was 0.8 eV off."}}, "run_times": {"this_property": ["Our DFT code, r²SCAN single point (32 atoms, 36 k-points): 8 s on 4 vCPUs (AMD EPYC).", "Our DFT code, HSE06 single point with band energies (32 atoms, 18 k-points, bands at 4 k-points): 2.4 min on 16 vCPUs (Intel Xeon).", "Our DFT code, r²SCAN single point with band energies (32 atoms, 64 k-points, bands at 4 k-points): 14 s on 16 vCPUs (Intel Xeon).", "Our DFT code, r²SCAN DFPT Γ-point phonons, permittivity and Born charges with their ground state (32 atoms, 36 k-points, further k-points of its own for the field's response): 78 s on 16 vCPUs (AMD EPYC).", "pydefect, finite-size charge corrections, 13 runs: 2 to 4 s each on 4 vCPUs (AMD EPYC), summing to 39 s.", "Its runs, timed or not, include those on the perfect crystal, and any on an element, but not those behind its hull of competing phases."]}}